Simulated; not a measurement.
{"formula": "CuCrHfS4", "space_group": "P2", "property": "magnetic ordering temperature, exchange couplings and magnons", "method": {"name": "r²SCAN fit to collinear orders' energies, with a classical Monte Carlo", "program": "The DFT code and UppASD 6.0.2", "known_error": "On insulators in our tests, it came within a quarter of the measured ordering temperature for 8 of 17, and was mostly too high."}, "notes": ["The couplings are from the energies of collinear orders, with the relaxed crystal held. 19 runs were made, in cells of up to 28 atoms. The k-meshes have 36 to 72 points.", "The magnons are from linear spin-wave theory without anisotropy.", "The Curie–Weiss temperature is much rougher than an ordering temperature, and can have the wrong sign where couplings compete.", "A coupling's neighbours are the number of such pairs that an atom of its first site has, on average.", "With the same couplings, quantum spins S would have mean-field and Curie–Weiss temperatures (S + 1)/S times as large as these classical ones.", "For Cr, Mn, Fe and Ni, r²SCAN's couplings are about 1.2 to 2.2 times too strong (judging by Alaei et al., arXiv:2504.15764). Classical spins order too low, which partly hides that in the temperature.", "An element's sites are numbered as they come in the structure.", "The values leave out spin–orbit coupling.", "The remaining notes are on the crystal's structure and ground state.", "r²SCAN can choose the wrong magnetic order, or give one to a crystal that really has none."], "caution": "Some of these results are doubtful; see the notes after them.", "structure": {"cell": {"a": 5.971, "b": 7.187, "c": 6.088, "beta": 97.26}, "sites": [["Cu", "1a", 0, 0, 0], ["Cu", "1a", 0, 0.4553, 0], ["Cr", "1c", 0.5, 0.3846, 0], ["Cr", "1d", 0.5, 0.1292, 0.5], ["Hf", "1c", 0.5, -0.104, 0], ["Hf", "1d", 0.5, 0.6221, 0.5], ["S", "2e", 0.2571, 0.6276, 0.8135], ["S", "2e", 0.2572, -0.11, 0.3111], ["S", "2e", 0.264, 0.1466, 0.8], ["S", "2e", 0.2699, 0.3726, 0.2981]], "relaxed_in": "r²SCAN", "starting_structure": "a calculated one from the Materials Project"}, "values": {"neel_temperature_K": 46, "mean_field_temperature_K": 88, "curie_weiss_temperature_K": 64, "model_keeps_the_order": true, "magnon_bandwidth_meV": 23, "fastest_magnon_speed_km_per_s": 3.0, "slowest_magnon_speed_km_per_s": 0.92, "mean_spins_with_what_they_induce_μB": {"Cr1": 3.0, "Cr2": 3.0}, "chief_couplings": [{"pair": "Cr1–Cr2", "distance_Å": 3.55, "neighbours": 2, "spins": "parallel", "J_meV": 7.55}, {"pair": "Cr2–Cr2", "distance_Å": 5.97, "neighbours": 2, "spins": "parallel", "J_meV": 0.76}, {"pair": "Cr2–Cr2", "distance_Å": 6.09, "neighbours": 2, "spins": "parallel", "J_meV": 3.06}, {"pair": "Cr2–Cr2", "distance_Å": 7.19, "neighbours": 2, "spins": "opposed", "J_meV": -0.99}, {"pair": "Cr1–Cr1", "distance_Å": 6.09, "neighbours": 2, "spins": "parallel", "J_meV": 0.65}, {"pair": "Cr1–Cr1", "distance_Å": 7.19, "neighbours": 2, "spins": "opposed", "J_meV": -2.14}]}, "ground_state": {"method": "r²SCAN", "program": "dft", "energy_above_hull_meV_per_atom": 81, "magnetic_order": "antiferromagnetic"}, "notes_on_the_results": {"notes": ["They are fitted to E = −Σ J e·e over pairs of unit vectors, so a positive J favours parallel spins. There are 9 couplings, out to 7.2 Å, which take in those of longer bonds. Of the couplings, 3 are too small to tell from none, and taken as none. The fit misses the energies by 0.19 meV per spin, where those energies span 19 meV per spin. So large a misfit could hide weak couplings that matter, so the results are rough.", "All of one atom's couplings add up to: Cr1 +20.7, Cr2 +24.7 meV. In such a sum each counts as positive where it favours this order. In the model, parallel spins lie 3.1 meV per spin above this order, with the structure held.", "In the model this order is stable against every small turn, so no spiral, canting or other order lies lower.", "The remaining notes are on the crystal's structure and ground state.", "The crystal's relaxation moved far from the starting structure.", "The crystal lies 81 meV per atom above another structure of this formula, one from the Materials Project in space group Imma.", "Without a U, the gap in r²SCAN of a compound with moments on an open d shell can be several times too narrow."]}, "run_times": {"this_property": ["r²SCAN single point, 17 runs (28 atoms, spin-polarised): from 12 s to 2.2 min (both of those: 36 k-points) on 16 vCPUs, summing to 12 min.", "r²SCAN single point, 2 runs (14 atoms, 72 k-points, spin-polarised): 18 s each on 4 vCPUs (AMD EPYC).", "UppASD, classical Heisenberg Monte Carlo temperature scan with the model's ground state and spin waves (4 spins and 14 couplings per cell, supercells of some thousands of spins): 18 s on 16 vCPUs (AMD EPYC).", "Together these used 3.3 vCPU-hours."]}}